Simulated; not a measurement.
{"material": "amorphous Ga₆₆In₁₇W₁₇ oxide", "family": "amorphous oxide semiconductors", "design": {"base": "Ga", "second": "W", "second_percent": 17, "third": "In", "third_percent": 17, "fourth": null, "fourth_percent": 0}, "nominal_atomic_percent": {"Ga": 23.96, "In": 6.17, "O": 63.7, "W": 6.17}, "method": "One cell of this glass, which learned potentials quenched from the melt and DFT then relaxed. One cell's values scatter about the glass's. Springs kept the hot anions from pairing. So fast a quench leaves more disorder than a real glass has, and the composition may really crystallise or unmix. VASP then calculated the cells in r²SCAN+rVV10 at one k-point, without spin. A cell counts as relaxed if no force is over 0.15 eV/Å. A learned potential proposes how the ions follow a strain or a field, and directions in which it slides are pinned. That can leave one cell's modulus a fifth too high. The moduli are Voigt's averages, an upper bound. Neighbours are counted within 1.32 times the cation's usual distance to its three nearest anions, and their means are over the cations. The mean bond length averages each kind of bond's median. The formation energy is from the elements' crystals and molecules, whose runs had their own cutoff and k-meshes, with no correction. The electrons' responses are plain r²SCAN's. The spectrum is of independent electrons on a finer mesh, with the empty bands raised by HSE06's shift. Tauc's line is fitted where α is 30,000 to 200,000 per cm, and no gap is given where it ends well below the cells' lowest transitions. The index is at 633 nm, from ε∞ in a finite field, with that spectrum's dispersion.", "check_against_measurements": {"summary": "Against measurements on dense films and bulk glasses of oxides and oxynitrides, this method's mean error, and its root-mean-square error in a change, were: density 1% low and 5% (45 cases); Young's modulus 18% low and 21% (29 cases); index 1% high and 3% (34 cases); dielectric constant κ 3% low and 37% (76 cases); Tauc gap 13% low and 23% (31 cases, and 1 with no value). Over amorphous materials of all sorts, they were 1% high and 2% for 50 bond lengths, and 1% high and 13% for 53 coordination numbers. No formation energy or thermal conductivity was compared.", "properties": {"density": {"bar": "met", "least_change_taken_as_resolved": "12%"}, "Young's modulus": {"bar": "missed, with an error in a change of 21% (23% among films), against a bar of 11% and 64% for predicting no change", "least_change_taken_as_resolved": "26%"}, "refractive index": {"bar": "missed, with an error in a change of 4.1% among films, against a bar of 3.5% and 19% for predicting no change", "least_change_taken_as_resolved": "7%"}, "dielectric constant κ": {"bar": "missed, with an error in a change of 37% (45% among films), against a bar of 15% and 90% for predicting no change", "least_change_taken_as_resolved": "57%"}, "mean bond length": {"bar": "missed, with an error in a change of 2.7% among films, against a bar of 2% and 22% for predicting no change", "least_change_taken_as_resolved": "4%"}, "mean coordination number": {"bar": "missed, with an error in a change of 13% (15% among films), against a bar of 10% and 69% for predicting no change", "least_change_taken_as_resolved": "17%"}}}, "atoms_in_the_cell": {"Ga": 24, "In": 6, "O": 63, "W": 6}, "density_g_per_cm3": 5.485, "youngs_modulus_gpa": 79.46, "mean_coordination": 4.667, "mean_bond_length_angstrom": 1.915, "formation_energy_ev_per_atom": -1.993, "static_dielectric_constant": 9.991, "refractive_index": 1.886, "tauc_gap_ev": 3.837, "bulk_modulus_gpa": 58.715, "shear_modulus_gpa": 31.174, "electronic_dielectric_constant": 3.429, "hse06_gap_between_levels_at_gamma_ev": 3.585, "failures": [], "structure_from_the_learned_potential": {"cubic_cell_side_angstrom": 11.122, "positions_angstrom": {"Ga": [[9.286, 9.589, 5.206], [0.156, 6.84, 10.63], [0.758, 1.227, 0.72], [5.416, 5.981, 9.574], [5.416, 9.165, 9.677], [8.785, 8.755, 8.098], [10.503, 9.628, 10.795], [5.713, 1.369, 8.788], [3.603, 0.644, 0.043], [6.458, 10.465, 6.641], [6.979, 3.958, 7.206], [8.368, 5.893, 9.595], [8.649, 3.088, 1.941], [2.594, 10.871, 2.942], [5.65, 10.242, 1.818], [7.741, 8.214, 11.04], [2.52, 9.062, 0.407], [9.744, 5.682, 6.867], [4.645, 3.323, 10.59], [1.479, 6.123, 5.445], [0.332, 4.416, 1.237], [7.303, 0.968, 4.042], [4.123, 1.278, 5.208], [2.95, 2.75, 2.427]], "In": [[8.221, 2.513, 9.923], [2.302, 0.781, 8.446], [8.77, 11.027, 1.759], [4.666, 4.635, 4.574], [9.77, 3.846, 4.582], [3.43, 3.766, 7.418]], "O": [[8.265, 2.527, 3.666], [6.861, 5.114, 8.676], [8.732, 1.78, 0.72], [8.229, 9.972, 6.745], [6.939, 6.522, 10.852], [5.913, 8.897, 5.825], [6.78, 0.498, 2.292], [10.934, 10.569, 4.859], [7.85, 4.481, 1.018], [8.872, 6.839, 7.94], [3.627, 1.715, 6.934], [5.684, 10.7, 8.301], [9.281, 1.43, 6.063], [6.173, 4.272, 2.978], [0.264, 2.886, 0.185], [4.239, 4.471, 9.183], [0.644, 7.152, 8.737], [10.807, 5.642, 5.332], [4.018, 1.519, 9.504], [1.896, 6.979, 3.809], [6.218, 9.338, 0.339], [5.075, 4.993, 0.35], [10.125, 4.066, 2.496], [3.956, 2.701, 3.967], [7.145, 2.24, 7.988], [8.239, 8.073, 4.592], [0.564, 5.042, 10.435], [0.865, 8.54, 10.886], [5.788, 6.418, 4.879], [0.701, 0.96, 7.161], [10.665, 11.043, 0.848], [10.941, 4.569, 7.791], [3.8, 9.936, 10.487], [6.02, 0.708, 5.374], [10.359, 8.601, 6.54], [1.906, 9.525, 2.043], [8.485, 4.46, 6.181], [5.364, 3.889, 6.367], [5.544, 9.03, 3.209], [2.813, 4.924, 5.783], [1.828, 0.501, 10.55], [8.535, 10.698, 3.884], [4.098, 0.072, 1.76], [9.252, 4.279, 9.758], [10.303, 9.472, 8.948], [6.2, 2.25, 10.437], [1.723, 3.0, 8.709], [1.867, 9.833, 8.114], [3.058, 11.08, 4.643], [9.453, 7.052, 10.607], [4.704, 7.564, 9.189], [3.147, 7.355, 0.988], [1.708, 1.368, 2.328], [1.989, 4.355, 2.187], [1.731, 7.67, 6.416], [8.985, 9.253, 0.742], [7.386, 8.785, 9.284], [6.806, 6.905, 2.431], [10.218, 2.064, 9.129], [0.305, 2.531, 4.704], [4.038, 5.662, 2.816], [0.688, 6.288, 1.411], [3.639, 2.496, 0.741]], "W": [[2.433, 6.31, 2.256], [10.925, 1.073, 5.656], [6.397, 5.367, 1.61], [6.442, 7.974, 4.374], [0.069, 3.569, 9.282], [0.739, 8.538, 7.646]]}}, "structure_relaxed_by_dft": {"cubic_cell_side_angstrom": 11.064, "positions_angstrom": {"Ga": [[9.269, 9.539, 5.16], [0.171, 6.82, 10.562], [0.721, 1.223, 0.735], [5.356, 5.955, 9.523], [5.401, 9.14, 9.608], [8.744, 8.719, 8.047], [10.452, 9.587, 10.751], [5.647, 1.385, 8.699], [3.573, 0.655, 0.081], [6.429, 10.4, 6.609], [6.947, 3.938, 7.142], [8.316, 5.851, 9.553], [8.594, 3.077, 1.905], [2.513, 10.76, 2.977], [5.59, 10.186, 1.842], [7.683, 8.163, 11.009], [2.542, 9.01, 0.386], [9.709, 5.678, 6.824], [4.585, 3.3, 10.525], [1.488, 6.131, 5.391], [0.335, 4.435, 1.214], [7.25, 0.992, 4.028], [4.084, 1.248, 5.206], [2.897, 2.722, 2.453]], "In": [[8.177, 2.477, 9.846], [2.301, 0.762, 8.428], [8.69, 10.964, 1.762], [4.639, 4.614, 4.546], [9.736, 3.863, 4.534], [3.39, 3.745, 7.369]], "O": [[8.248, 2.525, 3.645], [6.814, 5.061, 8.637], [8.691, 1.747, 0.696], [8.211, 9.951, 6.706], [6.869, 6.483, 10.803], [5.91, 8.808, 5.83], [6.705, 0.53, 2.283], [10.907, 10.527, 4.761], [7.762, 4.447, 0.984], [8.799, 6.812, 7.895], [3.667, 1.677, 6.956], [5.626, 10.644, 8.255], [9.256, 1.423, 6.002], [6.13, 4.193, 2.962], [0.252, 2.88, 0.184], [4.175, 4.467, 9.122], [0.609, 7.081, 8.655], [10.758, 5.652, 5.276], [3.978, 1.548, 9.489], [1.936, 6.978, 3.777], [6.172, 9.294, 0.361], [5.0, 4.967, 0.346], [10.063, 4.08, 2.457], [3.92, 2.676, 3.976], [7.121, 2.206, 7.909], [8.232, 8.017, 4.54], [0.607, 5.023, 10.368], [0.89, 8.519, 10.785], [5.824, 6.326, 4.906], [0.729, 0.926, 7.104], [10.621, 10.948, 0.932], [10.89, 4.543, 7.74], [3.811, 9.919, 10.432], [5.961, 0.69, 5.346], [10.323, 8.558, 6.489], [1.959, 9.333, 2.083], [8.455, 4.446, 6.136], [5.319, 3.832, 6.329], [5.498, 8.968, 3.227], [2.79, 4.894, 5.733], [1.795, 0.467, 10.522], [8.458, 10.639, 3.866], [4.024, 0.062, 1.812], [9.227, 4.246, 9.733], [10.271, 9.446, 8.888], [6.166, 2.254, 10.361], [1.723, 2.962, 8.654], [1.912, 9.765, 8.125], [2.918, 11.043, 4.693], [9.403, 7.015, 10.561], [4.669, 7.548, 9.108], [3.176, 7.27, 0.857], [1.648, 1.34, 2.361], [2.002, 4.375, 2.176], [1.769, 7.667, 6.377], [8.931, 9.203, 0.747], [7.349, 8.77, 9.246], [6.761, 6.865, 2.44], [10.17, 2.023, 9.07], [0.345, 2.565, 4.67], [4.085, 5.687, 2.777], [0.696, 6.315, 1.407], [3.597, 2.485, 0.771]], "W": [[2.458, 6.322, 2.204], [10.906, 1.081, 5.59], [6.313, 5.33, 1.614], [6.433, 7.894, 4.36], [0.073, 3.539, 9.235], [0.756, 8.51, 7.615]]}}, "run_times": ["melt and quench on the learned potential PET-MAD-S 1.6 (with VASP's single points, to correct its pressure), 6 runs (99 to 103 atoms): 1,889 to 3,429 s each on 16 vCPUs (AMD EPYC, Intel Xeon).", "r²SCAN+rVV10 relaxation in VASP, 6 runs (99 to 103 atoms): 1,332 to 7,175 s each on 16 vCPUs (AMD EPYC, Intel Xeon).", "r²SCAN response to a field in VASP, 4 runs (99 atoms): 2,455 to 3,723 s each on 16 vCPUs (AMD EPYC, Intel Xeon).", "r²SCAN+rVV10 force constants in VASP, 4 runs (99 atoms): 1,333 to 1,779 s each on 16 vCPUs (AMD EPYC, Intel Xeon).", "r²SCAN+rVV10 elastic constants in VASP, 6 runs (99 to 103 atoms): 2,274 to 4,944 s each on 16 vCPUs (AMD EPYC, Intel Xeon).", "HSE06 levels in VASP, 4 runs (99 atoms): 285 to 385 s each on 16 vCPUs (AMD EPYC, Intel Xeon).", "r²SCAN optical spectrum in VASP, 4 runs (99 atoms): 1,607 to 3,071 s each on 16 vCPUs (AMD EPYC, Intel Xeon)."]}